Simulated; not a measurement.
{"formula": "Mg2InWO6", "space_group": "P1", "property": "orbital make-up of the electronic states", "method": {"name": "r²SCAN+U (U = 3 eV on W), with Löwdin's projections of the states", "program": "our DFT code", "known_error": "In our tests on eleven compounds of Cr to Ni, VASP's U, which acts on other orbitals than our DFT code's, gave the d states 1 to 9 points more of the valence edge, in one made the lowest empty state another band's, and moved the d states' centre up by up to 0.4 eV and the anion's p down by up to 0.6 in the five where those were compared, while another choice of orbitals often changes a share by 10 to 60% of itself."}, "notes": ["Our DFT code projects the states on free atoms' orbitals, made orthogonal by Löwdin's method, and our own script averages over energy, so counts and shares are approximate.", "A shell's centre is the mean energy of the middle 80% of its filled states, over all its element's atoms, and its marks are the means around their 10% and 90% points. Its count includes its share of the bonds, so a formally empty shell has one too.", "What a shell has below the lowest energy that is counted, as in the 2s bands of N, O and F, is left out, so its count can be short.", "Energies are from the valence-band top, and states are counted down to −12 eV, or −17 for In 5s. A shell may have gaps between its marks, so its centre is a mean and needn't be a level. Weight in a distant band can pull a mark far out, and the centre too.", "The U lowers the filled states of the shell that it acts on and raises the empty ones, so these figures depend on its size.", "The shares of the highest filled and the lowest empty state are means over any states that are degenerate with them. Those within 0.3 eV can differ, since a flatter band nearby can outweigh that state.", "The rest of the states lies in shells that aren't named, such as most elements' outer s, or in no orbital, as between the atoms. Most metals' empty p shells aren't projected on, so their neighbours' counts and shares take in part of that weight.", "These states are calculated without spin–orbit coupling, which would split In 5p and W 5d.", "The remaining notes are on the crystal's structure and ground state.", "The gap in r²SCAN+U may be too narrow, but a U on Mo or W can also open a gap in a crystal that is really a metal.", "The magnetic orders were compared without spin–orbit coupling, which is strong on W, and can change which is lowest.", "r²SCAN+U can choose the wrong magnetic order, or give one to a crystal that really has none.", "A U can give moments to a compound with one d electron that really has none, as it does the metal SrVO₃, and VO₂, whose ions really pair."], "caution": "The crystal's structure or ground state is in some doubt; see the notes after the results.", "values": {"filled_shells": {"In 5s": {"electrons_per_atom": 0.5, "centre_eV": -6.95, "lower_mark_eV": -7.8, "upper_mark_eV": -3.6}, "In 5p": {"electrons_per_atom": 0.7, "centre_eV": -5.44, "lower_mark_eV": -6.9, "upper_mark_eV": -3.3}, "W 5d": {"electrons_per_atom": 3.2, "centre_eV": -5.16, "lower_mark_eV": -7.1, "upper_mark_eV": -0.3}, "O 2p": {"electrons_per_atom": 5.1, "centre_eV": -4.19, "lower_mark_eV": -6.6, "upper_mark_eV": -2.5}}, "shares_within_0.3_eV_of_the_valence_band_top_percent": {"W 5d": 52, "O 2p": 40, "In 5s": 2, "In 5p": 1, "the rest": 5}, "shares_within_0.3_eV_of_the_conduction_band_bottom_percent": {"W 5d": 62, "O 2p": 18, "In 5s": 12, "In 5p": 1, "the rest": 7}, "shares_of_the_highest_filled_state_percent": {"W 5d": 51, "O 2p": 41, "In 5s": 3, "In 5p": 1, "the rest": 4}, "shares_of_the_lowest_empty_state_percent": {"W 5d": 61, "In 5s": 16, "O 2p": 15, "In 5p": 1, "the rest": 8}, "other_spins_edge_below_the_valence_band_top_eV": 2.18, "other_spins_edge_above_the_conduction_band_bottom_eV": 0.43, "top_and_bottom_have_opposite_spins": false}, "structure": {"cell": {"a": 5.197, "b": 5.23, "c": 5.577, "alpha": 62.21, "beta": 62.53, "gamma": 60.97}, "sites": [["Mg", "1a", 0, 0, 0], ["Mg", "1a", 0.5013, 0.4847, 0.5068], ["In", "1a", 0.2922, 0.2778, 0.1439], ["W", "1a", 0.7945, 0.7934, 0.6183], ["O", "1a", 0.0532, 0.706, 0.8118], ["O", "1a", 0.1832, 0.5998, 0.3284], ["O", "1a", 0.4066, 0.0739, 0.8097], ["O", "1a", 0.6056, 0.8716, 0.3378], ["O", "1a", 0.6928, 0.4071, 0.8166], ["O", "1a", 0.8797, 0.1851, 0.3257]], "relaxed_in": "r²SCAN+U (U = 3 eV on W)", "starting_structure": "a calculated one from the Alexandria database"}, "ground_state": {"method": "r²SCAN+U", "program": "our DFT code", "energy_above_hull_meV_per_atom": 60, "magnetic_order": "ferromagnetic"}, "notes_on_the_results": {"notes": ["The remaining notes are on the crystal's structure and ground state.", "The lowest calculated mixture of competing phases rests on the fitted energy of W, with which that metal's compounds are usually off by 0.1 eV for each of its atoms, and seldom by over 0.3. Alloys and other metal-rich compounds of W are left out in r²SCAN+U, and one of them might lower the mixture.", "The electrons with a U may settle in several states, and this is the lowest that a search found in this cell."]}, "run_times": {"this_property": ["Our DFT code, r²SCAN+U single point with density of states (10 atoms, 6×6×6 k-mesh, 2,028-point k-mesh for the density of states, spin-polarised): 1.8 min on 16 vCPUs (AMD EPYC)."]}}